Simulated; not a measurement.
{"formula": "SrBiCuOSe2", "space_group": "P2_1/m", "property": "relaxed structure and formation energy", "method": {"name": "r²SCAN", "program": "dft", "known_error": "On compounds other than oxides and halides in our tests, it missed measured formation enthalpies by 0.06 eV per atom and volumes by 1.6% on average. Its competing phases and elements may have used any of our builds. Put on one zero, their energies agreed within 0.13 meV per atom in nine of ten, but about one magnetic run in fifty ended in another state."}, "notes": ["A learned potential took the relaxation's first steps, and DFT finished it. No distortion of lower symmetry was looked for, except any that an order of spins or orbitals brings, so the crystal may be unstable against one.", "The values with spin–orbit coupling rest on a further run, with no atom moved. All the others leave it out. In our tests on four compounds of Pb, formation energies lay 0.12 eV per atom below measured enthalpies on average without the coupling, and 0.03 below with it.", "The hull is built from a list of measured and predicted phases of these elements, in the same method. Most of those were relaxed by a learned potential and then loosely by DFT, which in a few left the potential's cell as it was.", "In our tests the cohesive energies of 22 transition metals missed by 0.4 eV per atom on average, and a compound carries its elements' errors in proportion.", "Without spin–orbit coupling, which lowers free atoms of Tl, Pb, Bi and Po, the cohesive energy is too high.", "A label such as Se1 counts that element's sites, in the structure's order.", "Our list of phases has no other structure of this formula, so none was compared.", "r²SCAN puts Cu's and Ag's filled d levels too high, so such a compound's gap is typically 0.6 to 1.1 eV too narrow, and can close.", "With spin–orbit coupling a gap in r²SCAN is usually too narrow, so it needn't be nearer the real one than the gap without."], "structure": {"cell": {"a": 7.664, "b": 4.055, "c": 9.259, "beta": 113.89}, "sites": [["Sr", "2e", 0.1496, 0.25, 0.4122], ["Bi", "2e", 0.6108, 0.25, 0.2031], ["Cu", "2e", 0.8705, 0.25, 0.9679], ["O", "2e", 0.8295, 0.25, 0.4267], ["Se", "2e", 0.131, 0.25, 0.8724], ["Se", "2e", 0.5878, 0.25, 0.71]], "relaxed_in": "r²SCAN", "before_relaxation": {"source": "a calculated one from the Open Quantum Materials Database", "space_group": "P2_1/m", "cell": {"a": 7.672, "b": 4.075, "c": 9.26, "beta": 113.56}, "sites": [["Sr", "2e", 0.1473, 0.25, 0.4108], ["Bi", "2e", 0.6097, 0.25, 0.2028], ["Cu", "2e", 0.8631, 0.25, 0.9628], ["O", "2e", 0.8306, 0.25, 0.429], ["Se", "2e", 0.134, 0.25, 0.8753], ["Se", "2e", 0.5847, 0.25, 0.7045]]}}, "values": {"formation_energy_eV_per_atom": -1.306, "energy_above_hull_meV_per_atom": 3, "cohesive_energy_eV_per_atom": 3.95, "band_gap_eV": 1.28, "gap_is_direct": false, "least_direct_gap_eV": 1.36, "density_g_per_cm3": 6.74, "volume_Å3_per_atom": 21.92, "magnetic_order": "none", "formation_energy_with_spin_orbit_eV_per_atom": -1.255, "band_gap_with_spin_orbit_eV": 0.84, "least_direct_gap_with_spin_orbit_eV": 0.94, "dimensions_of_bonding": 3, "is_polar": false, "nearest_neighbours_Å": {"Bi–O": 2.07, "Sr–O": 2.48, "Cu–Se": 2.49}, "neighbours": {"Sr": "3 O (2 at 2.48 and 1 at 2.51 Å) and 5 Se (2 at 3.33, 2 at 3.36 and 1 at 3.37 Å)", "Bi": "1 O at 2.07 Å and 4 Se (2 at 2.84 and 2 at 3.10 Å) [1 more Se at 3.71 Å]", "Cu": "4 Se (2 at 2.49 and 2 at 2.51 Å) and 2 Cu at 2.73 Å [CuSe₄ tetrahedron, angles 100 to 114°]", "O": "1 Bi at 2.07 Å and 3 Sr (2 at 2.48 and 1 at 2.51 Å)", "Se1": "3 Cu (1 at 2.49 and 2 at 2.51 Å), 2 Bi at 3.10 Å and 2 Sr at 3.33 Å", "Se2": "1 Cu at 2.49 Å, 2 Bi at 2.84 Å and 3 Sr (2 at 3.36 and 1 at 3.37 Å)"}, "shortest_distances_of_other_pairs_Å": {"Bi–Cu": 3.49, "Sr–Bi": 3.79, "Sr–Cu": 3.79, "Sr–Sr": 3.88, "Bi–Bi": 4.0}, "lowest_mixture_of_other_formulas": [{"formula": "Sr2Bi2O2Se3", "space_group": "C2/m", "share_of_atoms": 0.75, "formation_energy_eV_per_atom": -1.692, "structure_is_from": "the Materials Project"}, {"formula": "Cu3Se2", "space_group": "P-42_1m", "share_of_atoms": 0.208, "formation_energy_eV_per_atom": -0.191, "structure_is_from": "the Materials Project"}, {"formula": "Cu", "share_of_atoms": 0.042}], "energy_above_that_mixture_meV_per_atom": 3}, "notes_on_the_results": {"notes": ["Through its 3 O and 5 Se, Sr shares faces with 2 Sr and 1 Bi, edges with 4 Sr, 3 Bi and 3 Cu, and corners with 4 Bi and 3 Cu. Through its 1 O and 4 Se, Bi shares a face with 1 Sr, edges with 3 Sr, 2 Bi and 1 Cu, and corners with 4 Sr and 6 Cu. Through its 4 Se, Cu shares edges with 3 Sr, 1 Bi and 2 Cu, and corners with 3 Sr, 6 Bi and 2 Cu (Cu–Se–Cu 108°).", "The formation energy is relative to fcc Sr (ferromagnetic in r²SCAN, unlike the real metal; the moments lower that metal by about 8 meV per Sr atom), rhombohedral Bi, fcc Cu, O₂ molecules and trigonal Se.", "No moments survive from a start with parallel spins.", "The band gap is indirect, from the zone-boundary point k = (0.5, 0, 0) to Γ. The least direct gap lies at Γ. Here k is in the reciprocal axes of the conventional cell."]}, "run_times": {"relaxation_and_ground_state": ["The learned potential PET-MAD, first guess at the structure, which DFT may not use (12 atoms): 16 s on 4 vCPUs (AMD EPYC).", "r²SCAN single point, 3 runs (12 atoms): from 9 s (32 k-points) to 85 s (144 k-points) on 4 vCPUs, summing to 1.8 min.", "r²SCAN relaxation (12 atoms, 36 k-points, 8 steps): 33 s on 4 vCPUs (AMD EPYC).", "r²SCAN single point with band energies (12 atoms, 36 k-points, bands at 97 k-points): 14 s on 16 vCPUs (AMD EPYC).", "r²SCAN single point with band energies (12 atoms, 36 k-points, bands at 22 k-points): 14 s on 4 vCPUs (AMD EPYC).", "r²SCAN+SOC single point with band energies, 2 runs (12 atoms, 32 k-points): 19 s (bands at 13 k-points) and 19 s (with a search for the band edges over many further k-points) on 16 vCPUs (AMD EPYC).", "Together these used 25 vCPU-minutes."]}}